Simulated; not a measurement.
{"formula": "BaSeO4", "space_group": "Pnma", "property": "phonon spectrum", "method": {"name": "harmonic phonons by finite displacements in r²SCAN", "program": "Our DFT code for the forces and phonopy 4.13 for the interpolation, with our own scripts for the force constants and sums", "known_error": "In our tests of r²SCAN, 11 of 136 crystals with a measured structure had an imaginary mode, and in 7 crystals whose lowest mode was at 20i to 73i cm⁻¹, VASP's lay within 9 cm⁻¹ of it."}, "notes": ["The LO–TO splitting is from Born charges and ε∞ found by perturbation theory in our DFT code with r²SCAN.", "The optical frequencies at Γ are without the shift of the longitudinal modes.", "The zone's boundary is listed only where a wave doubles the cell.", "A negative frequency is an imaginary one.", "Wavevectors q are in the reciprocal axes of the conventional cell.", "The remaining notes are on the crystal's structure and ground state.", "The gap in r²SCAN is typically 20 to 30% too narrow, by our tests."], "caution": "Some of these results are doubtful; see the notes after them.", "structure": {"cell": {"a": 9.043, "b": 5.694, "c": 7.383}, "sites": [["Ba", "4c", 0.1819, 0.25, 0.1583], ["Se", "4c", 0.0649, 0.25, 0.6847], ["O", "4c", 0.2022, 0.25, 0.5388], ["O", "4c", 0.4018, 0.25, 0.911], ["O", "8d", 0.0808, 0.0158, 0.8157]], "relaxed_in": "r²SCAN", "starting_structure": "a measured one from the Crystallography Open Database"}, "values": {"has_imaginary_modes": null, "highest_frequency_cm-1": 948, "optical_frequencies_at_gamma_cm-1": [7, 36, 45, 48, 63, 64, 67, 71, 72, 87, 90, 91, 97, 97, 103, 104, 117, 117, 119, 123, 124, 130, 130, 130, 140, 144, 154, 157, 157, 159, 163, 179, 180, 322, 328, 331, 340, 340, 345, 352, 359, 379, 380, 396, 401, 408, 411, 412, 422, 426, 427, 456, 460, 836, 838, 838, 839, 843, 845, 849, 851, 862, 863, 876, 886, 888, 898, 903, 935], "highest_longitudinal_frequency_at_gamma_cm-1": 948, "frequencies_at_zone_boundary_cm-1": {"q = (0, 1/2, 1/2)": [15, 15, 44, 44, 65, 65, 73, 73, 80, 80, 84, 84, 86, 86, 95, 95, 97, 97, 117, 117, 128, 128, 135, 135, 138, 138, 143, 143, 152, 152, 156, 156, 168, 168, 173, 173, 319, 319, 330, 330, 340, 340, 360, 360, 390, 390, 398, 398, 414, 414, 427, 427, 429, 429, 447, 447, 837, 837, 838, 838, 854, 854, 857, 857, 866, 866, 896, 896, 896, 896, 912, 912], "q = (1/2, 0, 0)": [22, 22, 42, 42, 43, 43, 54, 54, 64, 64, 76, 76, 87, 87, 91, 91, 97, 97, 102, 102, 116, 116, 128, 128, 130, 130, 141, 141, 152, 152, 160, 160, 167, 167, 187, 187, 325, 325, 340, 340, 342, 342, 349, 349, 379, 379, 398, 398, 410, 410, 421, 421, 442, 442, 463, 463, 837, 837, 838, 838, 844, 844, 850, 850, 864, 864, 879, 879, 895, 895, 943, 943], "q = (0, 0, 1/2)": [23, 23, 40, 40, 48, 48, 54, 54, 74, 74, 82, 82, 90, 90, 99, 99, 103, 103, 113, 113, 120, 120, 125, 125, 129, 129, 142, 142, 142, 142, 151, 151, 174, 174, 174, 174, 320, 320, 338, 338, 345, 345, 350, 350, 381, 381, 408, 408, 408, 408, 423, 423, 430, 430, 460, 460, 838, 838, 841, 841, 843, 843, 849, 849, 867, 867, 890, 890, 901, 901, 922, 922], "q = (1/2, 0, 1/2)": [25, 25, 41, 41, 60, 60, 61, 61, 66, 66, 78, 78, 88, 88, 89, 89, 102, 102, 120, 120, 123, 123, 131, 131, 132, 132, 134, 134, 136, 136, 156, 156, 170, 170, 173, 173, 323, 323, 338, 338, 338, 338, 350, 350, 381, 381, 407, 407, 408, 408, 418, 418, 449, 449, 455, 455, 838, 838, 841, 841, 843, 843, 849, 849, 871, 871, 879, 879, 895, 895, 934, 934], "q = (1/2, 1/2, 0)": [38, 38, 38, 38, 58, 58, 58, 58, 74, 74, 74, 74, 88, 88, 88, 88, 112, 112, 112, 112, 128, 128, 128, 128, 147, 147, 147, 147, 158, 158, 158, 158, 164, 164, 164, 164, 325, 325, 325, 325, 353, 353, 353, 353, 399, 399, 399, 399, 417, 417, 417, 417, 438, 438, 438, 438, 839, 839, 839, 839, 858, 858, 858, 858, 874, 874, 874, 874, 908, 908, 908, 908], "q = (0, 1/2, 0)": [39, 39, 46, 46, 55, 55, 66, 66, 70, 70, 73, 73, 86, 86, 91, 91, 111, 111, 113, 113, 121, 121, 129, 129, 140, 140, 155, 155, 158, 158, 158, 158, 163, 163, 167, 167, 320, 320, 330, 330, 341, 341, 369, 369, 390, 390, 404, 404, 415, 415, 421, 421, 426, 426, 445, 445, 839, 839, 839, 839, 852, 852, 860, 860, 876, 876, 887, 887, 893, 893, 911, 911], "q = (1/2, 1/2, 1/2)": [48, 48, 48, 48, 67, 67, 67, 67, 80, 80, 80, 80, 88, 88, 88, 88, 104, 104, 104, 104, 128, 128, 128, 128, 142, 142, 142, 142, 156, 156, 156, 156, 171, 171, 171, 171, 324, 324, 324, 324, 350, 350, 350, 350, 392, 392, 392, 392, 422, 422, 422, 422, 440, 440, 440, 440, 837, 837, 837, 837, 854, 854, 854, 854, 879, 879, 879, 879, 907, 907, 907, 907]}, "dispersion_cm-1": {"(ζ, 0, 0)": {"ζ = 0": [0, 0, 0, 7, 36, 45, 48, 63, 64, 67, 72, 76, 87, 90, 94, 97, 97, 103, 104, 117, 119, 123, 124, 126, 130, 130, 130, 140, 144, 154, 157, 159, 163, 179, 180, 194, 322, 328, 331, 340, 340, 345, 352, 359, 379, 380, 396, 401, 408, 411, 412, 426, 427, 456, 460, 463, 836, 837, 838, 839, 843, 845, 849, 851, 862, 863, 876, 886, 888, 903, 935, 948], "ζ = 1/4*": [15, 16, 22, 37, 37, 47, 48, 59, 61, 70, 71, 74, 86, 90, 94, 95, 97, 98, 105, 115, 116, 118, 126, 126, 130, 131, 131, 144, 146, 157, 158, 158, 162, 175, 182, 192, 323, 328, 334, 340, 340, 346, 351, 353, 379, 380, 397, 400, 409, 410, 416, 425, 432, 452, 462, 463, 837, 838, 838, 839, 843, 845, 849, 851, 863, 863, 877, 884, 890, 900, 938, 946], "ζ = 1/2": [22, 22, 42, 42, 43, 43, 54, 54, 64, 64, 76, 76, 87, 87, 91, 91, 97, 97, 102, 102, 116, 116, 128, 128, 130, 130, 141, 141, 152, 152, 160, 160, 167, 167, 187, 187, 325, 325, 340, 340, 342, 342, 349, 349, 379, 379, 398, 398, 410, 410, 421, 421, 442, 442, 463, 463, 837, 837, 838, 838, 844, 844, 850, 850, 864, 864, 879, 879, 895, 895, 943, 943]}, "(0, ζ, 0)": {"ζ = 0": [0, 0, 0, 7, 45, 48, 63, 64, 67, 71, 72, 83, 87, 90, 91, 97, 97, 103, 104, 117, 117, 119, 123, 124, 130, 130, 140, 144, 154, 157, 157, 159, 160, 163, 180, 183, 322, 328, 331, 340, 340, 346, 352, 359, 379, 396, 401, 408, 411, 412, 419, 422, 426, 427, 456, 460, 837, 838, 839, 843, 845, 849, 851, 862, 863, 876, 886, 888, 892, 898, 903, 935], "ζ = 1/12*": [-8, 10, 19, 19, 48, 49, 61, 61, 65, 68, 74, 86, 87, 91, 94, 97, 98, 102, 103, 118, 119, 120, 124, 125, 130, 130, 140, 145, 153, 155, 157, 160, 161, 164, 179, 182, 322, 328, 330, 340, 342, 346, 353, 357, 379, 396, 401, 409, 412, 412, 419, 422, 425, 427, 455, 459, 837, 838, 839, 843, 845, 850, 851, 862, 863, 876, 886, 888, 892, 898, 902, 934], "ζ = 1/4*": [18, 32, 42, 48, 49, 51, 55, 56, 68, 69, 75, 77, 90, 90, 94, 101, 102, 105, 108, 118, 120, 123, 124, 131, 133, 135, 146, 149, 150, 150, 155, 162, 164, 165, 174, 177, 320, 326, 328, 338, 344, 349, 355, 361, 383, 395, 401, 409, 409, 416, 419, 423, 423, 428, 450, 454, 837, 838, 840, 843, 845, 853, 855, 862, 866, 879, 885, 888, 893, 896, 902, 927], "ζ = 1/2": [39, 39, 46, 46, 55, 55, 66, 66, 70, 70, 73, 73, 86, 86, 91, 91, 111, 111, 113, 113, 121, 121, 129, 129, 140, 140, 155, 155, 158, 158, 158, 158, 163, 163, 167, 167, 320, 320, 330, 330, 341, 341, 369, 369, 390, 390, 404, 404, 415, 415, 421, 421, 426, 426, 445, 445, 839, 839, 839, 839, 852, 852, 860, 860, 876, 876, 887, 887, 893, 893, 911, 911]}, "(0, 0, ζ)": {"ζ = 0": [0, 0, 0, 7, 36, 45, 48, 63, 64, 67, 71, 72, 90, 91, 97, 97, 100, 103, 108, 117, 117, 119, 123, 124, 130, 130, 140, 144, 154, 157, 157, 159, 163, 163, 179, 190, 322, 328, 334, 340, 340, 345, 352, 359, 379, 380, 401, 408, 411, 412, 422, 426, 427, 431, 456, 460, 836, 838, 839, 843, 843, 845, 849, 851, 862, 876, 886, 888, 898, 903, 908, 939], "ζ = 1/8*": [-10, 14, 17, 25, 39, 43, 49, 62, 62, 65, 68, 81, 91, 92, 96, 97, 100, 104, 108, 115, 117, 119, 123, 125, 130, 131, 139, 141, 155, 156, 156, 159, 162, 165, 179, 189, 322, 327, 335, 339, 340, 345, 352, 358, 379, 380, 401, 408, 410, 412, 422, 426, 427, 431, 457, 460, 837, 838, 839, 843, 843, 845, 849, 851, 862, 875, 887, 888, 897, 905, 907, 938], "ζ = 1/4*": [-6, 26, 27, 38, 45, 47, 49, 57, 61, 65, 73, 86, 92, 93, 95, 98, 100, 106, 109, 114, 118, 119, 124, 126, 129, 132, 135, 137, 152, 153, 154, 158, 162, 167, 179, 185, 320, 325, 337, 339, 340, 347, 351, 355, 380, 381, 403, 408, 410, 411, 422, 425, 428, 432, 458, 460, 837, 838, 839, 843, 843, 844, 849, 850, 864, 872, 889, 890, 896, 906, 910, 934], "ζ = 1/2": [23, 23, 40, 40, 48, 48, 54, 54, 74, 74, 82, 82, 90, 90, 99, 99, 103, 103, 113, 113, 120, 120, 125, 125, 129, 129, 142, 142, 142, 142, 151, 151, 174, 174, 174, 174, 320, 320, 338, 338, 345, 345, 350, 350, 381, 381, 408, 408, 408, 408, 423, 423, 430, 430, 460, 460, 838, 838, 841, 841, 843, 843, 849, 849, 867, 867, 890, 890, 901, 901, 922, 922]}}, "density_of_states": {"bin_width_cm-1": 50, "percent_of_modes": [6, 17, 17, 10, 0, 0, 9, 6, 12, 2, 0, 0, 0, 0, 0, 0, 7, 11, 3], "percent_imaginary": "<0.1"}, "mean_frequency_cm-1": null, "zero_point_energy_meV_per_atom": null, "vibrational_entropy_J_per_K_mol_atoms": null, "isochoric_heat_capacity_J_per_K_mol_atoms": null}, "ground_state": {"method": "r²SCAN", "program": "our DFT code", "energy_above_hull_meV_per_atom": 0, "magnetic_order": "none"}, "notes_on_the_results": {"notes": ["The force constants are from frozen waves at 8 distinct wavevectors, on a superlattice that is at least 11 Å across. One more wave was calculated, where the interpolation was imaginary.", "It isn't settled whether any mode is imaginary. The lowest calculated mode is 9i cm⁻¹ at q = (0, 0, 1/5). That mode's stiffness is within the calculation's noise of zero. It has 56% of its kinetic energy on Ba, 31% on O and 13% on Se, and moves the atoms mostly along b. O moves furthest.", "The sums over the modes don't count as values, since they need every mode to be real, which is in doubt. With every imaginary mode taken as a real one of the same size, the sums over the zone give a mean frequency of 354 cm⁻¹, a zero-point energy of 65.8 meV per atom, and at 298 K an entropy of 26.3 and a heat capacity of 18.9 J/(K·mol of atoms). The lowest gap in the spectrum runs from 193 to 319 cm⁻¹.", "The dispersion's lines are in the reciprocal axes of the conventional cell, and run from Γ up to the wave that doubles the primitive cell. A point with * is interpolated, which is least sure for the lowest branches, and can make a real mode imaginary. At ζ = 0 the longitudinal modes have their shift for that direction. A mode with * that lies below the lowest calculated one may be the interpolation's own error. Here the interpolation may well make the lowest modes too soft."]}, "run_times": {"this_property": ["Our DFT code, r²SCAN single point, 24 runs (24 atoms): from 23 s to 33 s (both of those: 32 k-points) on 4 vCPUs (AMD EPYC), summing to 11 min.", "Our DFT code, r²SCAN single point, 82 runs: from 12 s (48 atoms, 16 k-points) to 75 s (120 atoms, 12 k-points) on 16 vCPUs (AMD EPYC), summing to 34 min.", "Our DFT code, r²SCAN DFPT permittivity and Born charges with their ground state (24 atoms, 24 k-points, further k-points of its own for the field's response): 22 s on 16 vCPUs (AMD EPYC).", "phonopy, phonon spectrum and thermal properties from given force constants (24 atoms): 5 s on 4 vCPUs (AMD EPYC).", "phonopy, phonon density of states from given force constants (24 atoms): 2 s on 4 vCPUs (AMD EPYC).", "phonopy, phonon dispersion from given force constants (24 atoms): 2 s on 4 vCPUs (AMD EPYC).", "Together these used 10 vCPU-hours."]}}